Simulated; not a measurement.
{"formula": "ScSnTaO6", "space_group": "P4_2nm", "property": "shifts of the vibrations at Γ with pressure", "method": {"name": "harmonic modes at Γ, from force constants by perturbation theory in r²SCAN, in cells with 2% less and more volume, with the shape and atoms relaxed", "program": "The DFT code, with our own scripts for the modes and their slopes", "known_error": "In our tests on 14 insulators without moments, half of 62 measured slopes, all under 10 cm⁻¹ per GPa, were met within 0.4, and nine in ten within 1.1."}, "notes": ["A Grüneisen parameter is −d ln ν/d ln V, and a slope is that times the frequency over the bulk modulus, both at zero pressure and 0 K.", "In our tests, two codes' Grüneisen parameters differed by up to 0.15 for lines above 170 cm⁻¹, and mostly by up to 0.4 for those from 90 to 150, and none under 90 was compared. For a line near 90 cm⁻¹ that pressure softens fast, they were −5.9 and −4.4.", "Polar modes are taken at their transverse frequencies.", "The values leave out spin–orbit coupling.", "The remaining notes are on the crystal's structure and ground state.", "In a wide-gap oxide of Ti, V, Nb, Ta, Mo or W, the gap in r²SCAN is typically 0 to 15% below the measured edge of absorption, by our tests."], "values": {"highest_mode_slope_cm-1_per_GPa": 5.0, "highest_mode_gruneisen_parameter": 1.27, "least_gruneisen_parameter_of_modes_from_50_cm-1": -6.2, "modes": [{"frequency_cm-1": 80, "symmetry": "E", "allowed_in": "Raman and infrared", "gruneisen_parameter": 0.8, "slope_cm-1_per_GPa": 0.3, "kinetic_energy_and_motion": "Ta 70%, Sn 22%"}, {"frequency_cm-1": 130, "symmetry": "E", "allowed_in": "Raman and infrared", "gruneisen_parameter": -0.2, "slope_cm-1_per_GPa": -0.1, "kinetic_energy_and_motion": "Sn 46%, Sc 41%"}, {"frequency_cm-1": 130, "symmetry": "B1", "allowed_in": "Raman", "gruneisen_parameter": -6.2, "slope_cm-1_per_GPa": -3.9, "kinetic_energy_and_motion": "O 100%"}, {"frequency_cm-1": 135, "symmetry": "B2", "allowed_in": "Raman", "gruneisen_parameter": 0.2, "slope_cm-1_per_GPa": 0.1, "kinetic_energy_and_motion": "Ta 55%, Sn 27%"}, {"frequency_cm-1": 200, "symmetry": "A2", "allowed_in": "neither Raman nor infrared", "gruneisen_parameter": -1.8, "slope_cm-1_per_GPa": -1.7, "kinetic_energy_and_motion": "O 100%"}, {"frequency_cm-1": 202, "symmetry": "E", "allowed_in": "Raman and infrared", "gruneisen_parameter": 1.04, "slope_cm-1_per_GPa": 1.0, "kinetic_energy_and_motion": "Ta 47%, Sn 42%"}, {"frequency_cm-1": 223, "symmetry": "B2", "allowed_in": "Raman", "gruneisen_parameter": 1.06, "slope_cm-1_per_GPa": 1.1, "kinetic_energy_and_motion": "Sn 51%, Ta 33%"}, {"frequency_cm-1": 229, "symmetry": "E", "allowed_in": "Raman and infrared", "gruneisen_parameter": 0.05, "slope_cm-1_per_GPa": 0.1, "kinetic_energy_and_motion": "O 81%"}, {"frequency_cm-1": 230, "symmetry": "A2", "allowed_in": "neither Raman nor infrared", "gruneisen_parameter": -1.19, "slope_cm-1_per_GPa": -1.3, "kinetic_energy_and_motion": "O 100%"}, {"frequency_cm-1": 246, "symmetry": "E", "allowed_in": "Raman and infrared", "gruneisen_parameter": 1.0, "slope_cm-1_per_GPa": 1.2, "kinetic_energy_and_motion": "Sc 42%, O 32%, Sn 17%"}, {"frequency_cm-1": 257, "symmetry": "A1", "allowed_in": "Raman and infrared", "gruneisen_parameter": 0.76, "slope_cm-1_per_GPa": 0.9, "kinetic_energy_and_motion": "Ta 51%, Sn 42%"}, {"frequency_cm-1": 277, "symmetry": "E", "allowed_in": "Raman and infrared", "gruneisen_parameter": 0.1, "slope_cm-1_per_GPa": 0.1, "kinetic_energy_and_motion": "O 85%"}, {"frequency_cm-1": 293, "symmetry": "E", "allowed_in": "Raman and infrared", "gruneisen_parameter": 0.66, "slope_cm-1_per_GPa": 0.9, "kinetic_energy_and_motion": "O 74%, Sc 21%"}, {"frequency_cm-1": 304, "symmetry": "E", "allowed_in": "Raman and infrared", "gruneisen_parameter": 2.4, "slope_cm-1_per_GPa": 3.5, "kinetic_energy_and_motion": "Sc 60%, Sn 19%, Ta 16%"}, {"frequency_cm-1": 321, "symmetry": "B1", "allowed_in": "Raman", "gruneisen_parameter": 0.04, "slope_cm-1_per_GPa": 0.1, "kinetic_energy_and_motion": "O 100%"}, {"frequency_cm-1": 325, "symmetry": "B2", "allowed_in": "Raman", "gruneisen_parameter": 1.01, "slope_cm-1_per_GPa": 1.6, "kinetic_energy_and_motion": "Sc 68%, O 19%"}, {"frequency_cm-1": 334, "symmetry": "A1", "allowed_in": "Raman and infrared", "gruneisen_parameter": 1.18, "slope_cm-1_per_GPa": 1.9, "kinetic_energy_and_motion": "Sc 74%"}, {"frequency_cm-1": 342, "symmetry": "A1", "allowed_in": "Raman and infrared", "gruneisen_parameter": 2.4, "slope_cm-1_per_GPa": 3.9, "kinetic_energy_and_motion": "O 69%, Sc 16%"}, {"frequency_cm-1": 382, "symmetry": "B1", "allowed_in": "Raman", "gruneisen_parameter": 0.08, "slope_cm-1_per_GPa": 0.1, "kinetic_energy_and_motion": "O 100%"}, {"frequency_cm-1": 409, "symmetry": "A2", "allowed_in": "neither Raman nor infrared", "gruneisen_parameter": 0.25, "slope_cm-1_per_GPa": 0.5, "kinetic_energy_and_motion": "O 100%"}, {"frequency_cm-1": 412, "symmetry": "E", "allowed_in": "Raman and infrared", "gruneisen_parameter": 2.09, "slope_cm-1_per_GPa": 4.1, "kinetic_energy_and_motion": "O 94%"}, {"frequency_cm-1": 440, "symmetry": "E", "allowed_in": "Raman and infrared", "gruneisen_parameter": 1.65, "slope_cm-1_per_GPa": 3.5, "kinetic_energy_and_motion": "O 99%"}, {"frequency_cm-1": 462, "symmetry": "B2", "allowed_in": "Raman", "gruneisen_parameter": 2.0, "slope_cm-1_per_GPa": 4.4, "kinetic_energy_and_motion": "O 92%"}, {"frequency_cm-1": 466, "symmetry": "E", "allowed_in": "Raman and infrared", "gruneisen_parameter": 2.28, "slope_cm-1_per_GPa": 5.1, "kinetic_energy_and_motion": "O 96%; stretches Sn–O"}, {"frequency_cm-1": 482, "symmetry": "E", "allowed_in": "Raman and infrared", "gruneisen_parameter": 1.72, "slope_cm-1_per_GPa": 4.0, "kinetic_energy_and_motion": "O 95%; stretches Ta–O"}, {"frequency_cm-1": 508, "symmetry": "A1", "allowed_in": "Raman and infrared", "gruneisen_parameter": 1.28, "slope_cm-1_per_GPa": 3.1, "kinetic_energy_and_motion": "O 99%"}, {"frequency_cm-1": 523, "symmetry": "E", "allowed_in": "Raman and infrared", "gruneisen_parameter": 2.07, "slope_cm-1_per_GPa": 5.2, "kinetic_energy_and_motion": "O 97%; stretches Sn–O and Ta–O"}, {"frequency_cm-1": 546, "symmetry": "A1", "allowed_in": "Raman and infrared", "gruneisen_parameter": 1.49, "slope_cm-1_per_GPa": 3.9, "kinetic_energy_and_motion": "O 99%; stretches Sn–O"}, {"frequency_cm-1": 549, "symmetry": "B2", "allowed_in": "Raman", "gruneisen_parameter": 1.54, "slope_cm-1_per_GPa": 4.0, "kinetic_energy_and_motion": "O 96%"}, {"frequency_cm-1": 615, "symmetry": "E", "allowed_in": "Raman and infrared", "gruneisen_parameter": 1.71, "slope_cm-1_per_GPa": 5.0, "kinetic_energy_and_motion": "O 97%; stretches Sn–O and Ta–O"}, {"frequency_cm-1": 623, "symmetry": "B2", "allowed_in": "Raman", "gruneisen_parameter": 1.96, "slope_cm-1_per_GPa": 5.8, "kinetic_energy_and_motion": "O 99%; stretches Ta–O and Sn–O"}, {"frequency_cm-1": 625, "symmetry": "A1", "allowed_in": "Raman and infrared", "gruneisen_parameter": 1.89, "slope_cm-1_per_GPa": 5.7, "kinetic_energy_and_motion": "O 100%; stretches Ta–O"}, {"frequency_cm-1": 666, "symmetry": "B2", "allowed_in": "Raman", "gruneisen_parameter": 1.15, "slope_cm-1_per_GPa": 3.7, "kinetic_energy_and_motion": "O 87%; stretches Sn–O"}, {"frequency_cm-1": 676, "symmetry": "A1", "allowed_in": "Raman and infrared", "gruneisen_parameter": 1.7, "slope_cm-1_per_GPa": 5.5, "kinetic_energy_and_motion": "O 99%; stretches Sn–O"}, {"frequency_cm-1": 701, "symmetry": "B2", "allowed_in": "Raman", "gruneisen_parameter": 1.26, "slope_cm-1_per_GPa": 4.2, "kinetic_energy_and_motion": "O 88%; stretches Ta–O"}, {"frequency_cm-1": 798, "symmetry": "A1", "allowed_in": "Raman and infrared", "gruneisen_parameter": 1.29, "slope_cm-1_per_GPa": 4.9, "kinetic_energy_and_motion": "O 100%; stretches Ta–O"}, {"frequency_cm-1": 823, "symmetry": "B2", "allowed_in": "Raman", "gruneisen_parameter": 1.27, "slope_cm-1_per_GPa": 5.0, "kinetic_energy_and_motion": "O 99%; stretches Ta–O and Sn–O"}], "bulk_modulus_GPa": 209, "percent_change_of_axes_for_1_percent_of_volume": {"a": 0.39, "c": 0.21}}, "structure": {"cell": {"a": 4.769, "c": 9.457}, "sites": [["Sc", "2a", 0, 0, 0], ["Sn", "2a", 0, 0, 0.3318], ["Ta", "2a", 0, 0, 0.6678], ["O", "4c", 0.1896, 0.1896, 0.5038], ["O", "4c", 0.1945, 0.1945, 0.8228], ["O", "4c", 0.2036, 0.2036, 0.1693]], "relaxed_in": "r²SCAN", "starting_structure": "a calculated one from the Alexandria database"}, "ground_state": {"method": "r²SCAN", "program": "dft", "energy_above_hull_meV_per_atom": 36, "magnetic_order": "none"}, "notes_on_the_results": {"notes": ["A separate calculation of its harmonic spectrum, by frozen waves, found no imaginary mode at its own wavevectors."]}, "run_times": {"this_property": ["r²SCAN relaxation in a fixed cell, 5 runs (18 atoms, 192 k-points): from 9 s (2 steps) to 18 s (4 steps) on 16 vCPUs (AMD EPYC), summing to 77 s.", "r²SCAN DFPT Γ-point phonons with their ground state, 3 runs (18 atoms, 75 k-points): 37 to 54 s each on 16 vCPUs (Intel Xeon), summing to 2.2 min.", "Together these used 55 vCPU-minutes."]}}